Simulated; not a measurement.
{"formula": "Zr2MoO4(PO4)2", "space_group": "Pbcn", "property": "effective masses", "method": {"name": "r²SCAN without spin–orbit coupling or phonons, as the bare bands' conductivity masses, averaged over each edge's carriers at 300 K", "program": "The DFT code and BoltzTraP2 26.3.1"}, "notes": ["A carrier's mass is the harmonic mean over directions.", "The distance to the next band is the least at one k-point, among the states within 0.1 eV of the edge.", "A density-of-states mass gives the effective density of states at 300 K, and can lie under the conductivity mass where a band isn't parabolic.", "Coordinates of k are in the reciprocal axes of the conventional cell.", "The remaining notes are on the crystal's structure and ground state.", "In a wide-gap oxide of Ti, V, Nb, Ta, Mo or W, the gap in r²SCAN is typically 0 to 15% below the measured edge of absorption, by our tests."], "caution": "Some of these results are doubtful; see the notes after them.", "values": {"electron_mass_mₑ": 3.5, "electron_masses_by_direction_mₑ": {"along c": 1.2, "along b": 32, "along a": 46}, "electron_density_of_states_mass_mₑ": 7.1, "effective_density_of_conduction_states_at_300_K_per_cm3": 4.7e+20, "conduction_bottom_at": "near k = (0.02, 0.33, 0)", "distance_to_the_next_conduction_band_eV": 0.0, "hole_mass_mₑ": 12, "hole_masses_by_direction_mₑ": {"along a": 9.3, "along b": 9.7, "along c": 24}, "hole_density_of_states_mass_mₑ": 9.3, "effective_density_of_valence_states_at_300_K_per_cm3": 7.1e+20, "valence_top_at": "Γ", "distance_to_the_next_valence_band_eV": 0.0}, "structure": {"cell": {"a": 12.383, "b": 9.231, "c": 9.392}, "sites": [["Zr", "8d", 0.1301, 0.2263, 0.0473], ["Mo", "4c", 0, 0.5377, 0.25], ["P", "8d", 0.1436, 0.1164, 0.3942], ["O", "8d", 0.0284, 0.1699, 0.4173], ["O", "8d", 0.0693, 0.3514, 0.8723], ["O", "8d", 0.0935, 0.4263, 0.1609], ["O", "8d", 0.1514, 0.0457, 0.9278], ["O", "8d", 0.1762, 0.141, 0.2382], ["O", "8d", 0.2202, 0.1992, 0.493]], "relaxed_in": "r²SCAN", "starting_structure": "a calculated one from the Materials Project"}, "ground_state": {"method": "r²SCAN", "program": "dft", "energy_above_hull_meV_per_atom": 0, "magnetic_order": "none"}, "notes_on_the_results": {"notes": ["The conduction band comes within 0.02 eV of its bottom at Γ too.", "A check of the slopes at some points suggests that the interpolation makes the holes about 9% too heavy."], "on_the_method": {"known_error": "We have no test on bands as narrow as its electrons' and holes', whose masses depend strongly on the functional, and whose real carriers often hop as small polarons."}}, "run_times": {"this_property": ["r²SCAN single point with band energies, 6 runs (68 atoms, 8 k-points): from 17 s (bands at 1 k-point) to 3.6 min (bands at 320 k-points) on 16 vCPUs (AMD EPYC), summing to 13 min.", "BoltzTraP2, band interpolation and Boltzmann transport (68 atoms, 24 bands, 360 irreducible k-points): 6 s on 4 vCPUs (AMD EPYC).", "Together these used 3.4 vCPU-hours."]}}